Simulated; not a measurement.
{"step": "the O vacancy + H₂ → 2 H on its cations", "site": "a vacancy of O", "place": "2.0 Å into the amorphous HfO₂ from interface 1, amorphous InGa₃Zn₂O₈ under amorphous HfO₂", "stack": "amorphous HfO₂ on amorphous InGa₃Zn₂O₈", "series": ["the reactions of one O vacancy (at O193, a vacancy of O) in a stack of amorphous HfO₂ on amorphous InGa₃Zn₂O₈, by the reagent", "the step the O vacancy + H₂ → 2 H on its cations, at the O vacancy of amorphous HfO₂ in a stack of amorphous HfO₂ on amorphous InGa₃Zn₂O₈, by its depth at interface 1, amorphous InGa₃Zn₂O₈ under amorphous HfO₂", "the O vacancy + H₂ → 2 H on its cations, at the vacancy that O193 leaves in a stack of amorphous HfO₂ on amorphous InGa₃Zn₂O₈, and in stacks made from the same glass, by the channel's share of In among In and Ga"], "model": "The clean cell has 260 atoms and is 11.0 × 11.0 Å in the plane. It repeats 14 Å of amorphous InGa₃Zn₂O₈ and 12 Å of amorphous HfO₂, with no vacuum. The periodic stack has 14 Å of amorphous InGa₃Zn₂O₈ and 12 Å of amorphous HfO₂, with two abrupt interfaces and no hydrogen. Both glasses were melted and quenched together, with walls to keep their cations from mixing, on the learned potential NEP89, and then annealed on the learned potential PET-MAD, while a restraint kept the layers from polarising along the normal. This one was chosen from 8 that r²SCAN relaxed, by their energies, gaps, built-in fields and odd coordinations. It was quenched as InGaZnO₄, and Ga then replaced half of the In, evenly in depth and on the sites with fewer neighbours. r²SCAN aged it by keeping whichever of 601 local disturbances lowered it, and relaxed its atoms and its period at a fixed area. The glass rearranged on that replacement, with atoms moving by up to 2.3 Å, so a site may have other neighbours than in the InGaZnO₄ stack. It is one model of many possible local structures.", "method": "Plane-wave PAW DFT in our DFT code, with waves that fade out about a cutoff of 510 eV and end at 561, the one k-point (¼, ¼, ¼) and 0.01 eV of Gaussian smearing. A model of springs sketched routes for this step, with its possible partners and the sides from which they meet. PET-MAD and another learned potential followed those, and proposed 4 routes. The meta-GGA r²SCAN took a single point at each one's top, and relaxed the ends of the lowest 2, with all atoms free in a fixed lattice. It ran a climbing-image nudged elastic band of five inner images on 2 of them, and the one with about the lowest top is given, with a preference for the named bonds and for low ends. The values in the screened hybrid HSE06, the double range-separated hybrid HISS, r²SCAN+rVV10 and the GGA RPBE are single points on r²SCAN's structures. The periodic images of each stage's fitted dipole are removed by this study's own model of layered dielectrics. Every functional's start, top and end were solved with a search for lower electronic states. This is one step at one site of one model, and another mechanism can be lower. The energies have no vibrations, tunnelling or temperature.", "known_errors": "Against 10 measured activation energies of H₂'s reaction with dangling bonds and of the H's loss, with zero-point terms, HSE06 was 0.35 eV off on average (16% of their size). That missed our marks, but beat predicting no change between like cases. The others' mean misses were: HISS 0.36 eV (17%), r²SCAN 0.39 eV (18%). At the Si and Ge of a channel, its barriers counted from H₂ in the gas were on average 0.33 eV too low (21%), and its energies to free an H atom 0.48 eV too high (18%). Some of the measured barriers count from H₂ dissolved in the oxide, which could move that first error by 0.1 eV (6%) either way. Those are all in Si, SiGe, SiC or SiO₂, and no other material's, passivant's or step's energy was checked. In 162 cases drawn at random, a wider search from another seed found a top over 0.1 eV lower in r²SCAN for 11, by up to 1.05 eV (65% of its barrier). In 124 cases, VASP's r²SCAN barrier on the same structures differed by 0.01 eV on average (0.9%).", "notes": ["The hybrids' values are single points on r²SCAN's path.", "In HSE06, HISS, r²SCAN, r²SCAN+rVV10 and RPBE the start has two electrons in the stack's own bands, or on atoms further from the site. Its energy then may depend on this thin cell, so no barrier or reaction energy uses it.", "In HSE06, HISS, r²SCAN, r²SCAN+rVV10 and RPBE the top has an electron in the stack's own bands, or on atoms further from the site. Its energy then may depend on this thin cell, so no barrier or reaction energy uses it."], "conventions": "The reaction energy is the end's less the start's. Each is this route's own local minimum, with the reactants or the products side by side, and their lowest form can lie well under it. Atoms keep their numbers in the clean stack, but for added ones and the site's own H, which follow those, and z runs across the layers. Each near atom is given in one periodic image, so a bond may cross the cell's edge. An IAO charge is an atom's charge in our DFT code's intrinsic atomic orbitals.", "bonds_in_r²SCAN": {"broken": ["Zn57–O113", "O67–Hf145", "H261–H262"], "formed": ["In23–O113", "Hf144–H261", "Hf168–H262", "Hf178–H261", "Hf179–H262"]}, "paths": {"r²SCAN": {"note": "These energies are of the electronic state that the band followed. With the atoms unmoved, the search for lower states lowered the top by 0.13 eV. Only the start, top and end were searched.", "distance_along_it_angstrom": [0.0, 0.54, 1.25, 1.85, 2.45, 3.03, 3.53], "uncorrected_energy_eV": [0.0, 0.04, 0.12, 0.31, 1.04, -0.08, -0.29], "lengths_angstrom": {"In23–O113": [3.73, 3.57, 3.15, 2.72, 2.32, 2.22, 2.19], "Zn57–O113": [2.14, 2.52, 3.1, 3.31, 3.41, 3.45, 3.52], "O67–Hf145": [2.54, 2.66, 2.71, 2.78, 2.8, 2.83, 2.93], "Hf144–H261": [3.32, 3.23, 3.0, 2.75, 2.51, 2.08, 1.99], "Hf168–H262": [2.49, 2.55, 2.65, 2.64, 2.38, 2.06, 1.97], "Hf178–H261": [2.54, 2.5, 2.49, 2.47, 2.37, 2.27, 2.16], "Hf178–H262": [2.53, 2.48, 2.41, 2.47, 2.69, 2.89, 2.98], "Hf179–H261": [2.36, 2.43, 2.52, 2.47, 2.26, 2.21, 2.3], "Hf179–H262": [2.38, 2.43, 2.49, 2.45, 2.08, 1.88, 1.87], "H261–H262": [0.75, 0.75, 0.75, 0.75, 0.93, 1.59, 1.93]}}}, "hydrogen's_vibrations_in_r²SCAN": {"moving_atoms_with_all_others_held": ["H261", "H262"], "harmonic_modes_per_cm": {"start": [592, 667, 778, 785, 882, 4157], "top": [414, 735, 873, 1010, 1099, 1648], "end": [902, 941, 1097, 1286, 1414, 1673]}, "note": "The top's unstable mode needs atoms that are held here, so it isn't among these, and the top's zero-point term keeps a mode too many.", "zero_point_energy_to_add_eV": {"barrier": {"H": -0.129, "D": -0.091}, "reverse_barrier": {"H": -0.095, "D": -0.067}, "reaction_energy": {"H": -0.034, "D": -0.024}}}, "electrons_in_HSE06": {"gap of amorphous InGa₃Zn₂O₈, eV": 2.86, "start": {"iao_charges": {"H261": 0.02, "H262": 0.07, "Hf178": 1.53, "Hf144": 1.49, "Zn57": 1.52, "Hf179": 1.5}}, "top": {"iao_charges": {"H261": -0.09, "H262": -0.04, "Hf178": 1.49, "Hf144": 1.41, "Zn57": 1.49, "Hf179": 1.4}, "hirshfeld_spins": {"Hf179": 0.14, "H262": 0.13, "Hf144": 0.13, "H261": 0.11}}, "end": {"iao_charges": {"H261": -0.28, "H262": -0.22, "Hf178": 1.5, "Hf144": 1.4, "Zn57": 1.51, "Hf179": 1.37}, "localised orbitals over the valence edge of amorphous InGa₃Zn₂O₈": [{"eV": 1.2, "spin": "both", "filling": 1.0, "largest_shares": {"H262": 0.32, "O248": 0.12, "H261": 0.11, "O127": 0.06}}]}}, "ends_in_r²SCAN": {"start": [{"atom": "H261", "bonds_angstrom": {"H262": 0.754, "Hf179": 2.361}, "bond_angles_degrees": [82.7]}, {"atom": "H262", "bonds_angstrom": {"H261": 0.754}}, {"atom": "Hf178", "bonds_angstrom": {"O88": 1.978, "O113": 2.003, "O137": 2.03, "O97": 2.169, "O117": 2.172, "O242": 2.456, "O252": 2.802}}, {"atom": "Hf144", "bonds_angstrom": {"O113": 1.998, "O128": 2.026, "O91": 2.033, "O237": 2.057, "O212": 2.14, "O195": 2.164}}, {"atom": "Zn57", "bonds_angstrom": {"O85": 1.907, "O73": 2.019, "O237": 2.053, "O113": 2.135}, "bond_angles_degrees": [78.7, 90.2, 108.4, 110.0, 132.2, 145.8]}, {"atom": "Hf179", "bonds_angstrom": {"O128": 2.056, "O190": 2.059, "O127": 2.104, "O187": 2.157, "O140": 2.206, "O97": 2.252, "O129": 2.337, "H261": 2.361}}], "end": [{"atom": "H261", "bonds_angstrom": {"Hf144": 1.993, "Hf178": 2.162, "Hf179": 2.296}, "bond_angles_degrees": [103.2, 105.5, 109.0]}, {"atom": "H262", "bonds_angstrom": {"Hf179": 1.874, "Hf168": 1.966}, "bond_angles_degrees": [113.7]}, {"atom": "Hf178", "bonds_angstrom": {"O88": 2.059, "O113": 2.064, "O137": 2.067, "O117": 2.073, "O97": 2.137, "H261": 2.162, "O242": 2.671}}, {"atom": "Hf144", "bonds_angstrom": {"H261": 1.993, "O113": 2.025, "O128": 2.04, "O237": 2.055, "O91": 2.119, "O212": 2.217, "O195": 2.252}}, {"atom": "Zn57", "bonds_angstrom": {"O85": 1.894, "O73": 1.901, "O237": 1.937}, "bond_angles_degrees": [96.0, 112.5, 149.4]}, {"atom": "Hf179", "bonds_angstrom": {"H262": 1.874, "O190": 2.07, "O128": 2.089, "O127": 2.141, "O97": 2.201, "H261": 2.296, "O140": 2.322, "O187": 2.343, "O129": 2.667}}]}, "near_atoms_in_r²SCAN_angstrom": {"start": {"H262": [-0.22, -0.26, 0.4], "H261": [-0.08, -0.01, -0.3], "Hf179": [2.15, -0.01, 0.48], "O190": [1.26, 1.75, -0.15], "Hf168": [-0.62, 2.14, 0.91], "O97": [1.22, -2.05, 0.26], "O73": [-1.76, 1.54, -0.72], "O248": [-1.54, 0.52, 1.88], "O127": [1.05, -0.57, 2.18], "O88": [-1.28, -2.05, 0.99], "Hf178": [-0.61, -2.44, -0.84], "Zn57": [-1.0, 0.89, -2.47], "O117": [-2.47, -1.33, -1.05], "Hf164": [-2.94, -0.73, 1.02], "O128": [2.76, -0.54, -1.41], "Hf144": [1.6, -0.78, -3.06], "O120": [0.41, 2.08, 2.71], "O113": [-0.2, -1.07, -2.24], "O237": [0.85, 1.11, -3.34], "O140": [2.93, 1.15, 2.19], "O187": [3.49, -1.5, 1.26], "O129": [3.95, 1.35, -0.15], "O242": [1.29, -3.97, -1.08], "O252": [-0.32, -4.47, 1.07], "O85": [-2.24, 1.99, -3.43], "O137": [-1.44, -4.18, -1.46], "O91": [2.0, -2.74, -3.41], "O195": [3.39, 0.06, -3.93], "Ga15": [2.38, 1.77, -4.29], "O212": [1.25, -0.98, -5.16], "In23": [0.57, -3.31, -5.12], "Hf145": [-0.12, -1.91, 7.08], "O67": [-1.26, 0.2, 7.92]}, "top, those over 0.1 Å from the start": {"H262": [0.0, 0.0, 0.0], "H261": [0.21, -0.22, -0.87], "Hf179": [2.03, 0.01, 0.43], "O190": [1.31, 1.85, -0.17], "Zn57": [-0.9, 1.32, -2.42], "O117": [-2.32, -1.32, -1.16], "Hf144": [1.53, -0.78, -2.93], "O113": [-0.08, -1.96, -2.83], "O242": [1.43, -4.0, -1.09], "O91": [2.45, -2.6, -3.43], "O212": [1.2, -0.93, -5.08], "In23": [0.48, -3.12, -4.76], "O67": [-1.32, 0.37, 7.96]}, "end, those over 0.1 Å from the start": {"H262": [0.02, 0.24, 0.46], "H261": [0.41, -0.41, -1.31], "Hf179": [1.88, 0.02, 0.39], "O190": [1.34, 1.9, -0.27], "Hf168": [-0.54, 2.08, 0.88], "O248": [-1.6, 0.54, 2.0], "O127": [1.07, -0.63, 2.26], "Hf178": [-0.56, -2.31, -0.95], "Zn57": [-0.83, 1.34, -2.38], "O117": [-2.32, -1.26, -1.18], "Hf144": [1.53, -0.78, -2.92], "O113": [-0.04, -2.05, -2.93], "O129": [4.05, 1.46, -0.21], "O242": [1.52, -3.99, -1.08], "O137": [-1.3, -4.18, -1.45], "O91": [2.51, -2.58, -3.46], "In23": [0.52, -3.11, -4.76], "Hf145": [-0.06, -1.99, 7.02], "O67": [-1.36, 0.44, 7.98]}}, "other_routes_in_r²SCAN": ["Its top lies 0.00 eV over the given one's."], "run_times": ["r²SCAN relaxation in our DFT code (260 atoms): 227 s on 16 vCPUs (AMD EPYC).", "r²SCAN single point with a search for lower states in our DFT code, 6 runs (259 to 261 atoms): 201 to 769 s each on 32 vCPUs (AMD EPYC, Intel Xeon).", "sketches of the reaction's routes from a model of springs: 6 s on 2 vCPUs (AMD EPYC).", "searches for saddles and their ends with a learned potential, and not DFT (261 atoms): 20 s on one shared H100.", "r²SCAN single point in our DFT code, 4 runs (261 atoms): 94 to 110 s each on 16 vCPUs (AMD EPYC).", "r²SCAN relaxation of a reaction's end in our DFT code, 7 runs (259 to 261 atoms): 187 to 605 s each on 16 vCPUs (AMD EPYC).", "search of the reaction's routes with the learned potential PET-MAD (261 atoms): 1,067 s on 16 vCPUs (AMD EPYC).", "r²SCAN elastic band in our DFT code, 2 runs (261 atoms): 1,071 to 1,977 s each on 32 vCPUs (AMD EPYC, Intel Xeon).", "HSE06 single point with a search for lower states in our DFT code, 3 runs (261 atoms): 64 to 73 s each on one H100.", "HSE06 single point with a search for lower states in our DFT code, 3 runs (259 to 261 atoms): 63 to 77 s each on one H200.", "HISS single point with a search for lower states in our DFT code, 6 runs (259 to 261 atoms): 80 to 109 s each on one H200.", "RPBE single point with a search for lower states in our DFT code, 6 runs (259 to 261 atoms): 117 to 483 s each on 32 vCPUs (AMD EPYC, Intel Xeon).", "r²SCAN+rVV10 single point with a search for lower states in our DFT code, 6 runs (259 to 261 atoms): 167 to 605 s each on 32 vCPUs (AMD EPYC, Intel Xeon).", "r²SCAN displacements of hydrogen in our DFT code, 3 runs (261 atoms): 663 to 827 s each on 16 vCPUs (AMD EPYC)."]}